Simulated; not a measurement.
{"fragment": "HCO", "formula": "CHO", "face": "W(110)", "about": "Part of a network of reactions for the thermal atomic layer deposition of W on itself. The slab was cut from the crystal at rev-vdW-DF2's lattice (a = 3.172 Å), and is 6.7 Å thick, with its lowest 50% of atoms held. In rev-vdW-DF2's tests of this slab with Cl, CO and an adatom, a finer k-mesh than the energies' moved an energy of adsorption by up to 0.04 eV (2.1%), a wider cell (where the site was the same) by 0.010 eV (0.5%), and more held layers by 0.02 eV (0.8%), where the percentages are of those energies' mean size.", "method": "Plane-wave PAW DFT. rev-vdW-DF2 made the structures and vibrations, from starts that learned potentials proposed, and r²SCAN+rVV10, optB88-vdW and RPBE are single points on those structures. optB88-vdW is close kin to rev-vdW-DF2, so their agreement shows little, and RPBE has no dispersion, so it binds large fragments too weakly. A star marks what is adsorbed. Each fragment is alone in its cell on a clean face, where a film that grows is crowded and rough. Energies are electronic, with no zero-point energy unless they say so. The slab is W64, with its lowest 32 atoms held, in a cell of 1.14 nm² by 22.5 Å, with a dipole correction. Its k-mesh is 3×3 for structures and 3×3 for energies, which are extrapolated from a Gaussian smearing of 0.2 eV. Each energy had a search for lower electronic states. rev-vdW-DF2's also tested for a magnet, and the other methods have spin only where it found one. Free molecules and solids were relaxed in rev-vdW-DF2 too, in cells and meshes of their own, and each method has one cutoff for them and the slab. Atoms count as bonded within 1.22 times the sum of their covalent radii plus 0.1 Å, and hollows of different stacking aren't told apart. Wavenumbers are with the slab held still, so by the reduced mass the stretch of a bond to one of its atoms is too low, by up to about half where that atom is much the lighter.", "search": "The learned potential PET-MAD relaxed 40 starts, which were made by docking it at random sites. It then tried 16 changes to the lowest. Another learned potential relaxed 96 more starts. DFT relaxed 3 of the proposed structures.", "known_errors": ["Against 9 binding energies of H, O and small molecules on Ru, Rh and Ir, derived from measurements, the mean absolute error was 0.33 eV (29% of the mean size) in rev-vdW-DF2, 0.49 (43%) in r²SCAN+rVV10, 0.33 (29%) in optB88-vdW and 0.29 (25%) in RPBE. In rev-vdW-DF2, all of them were too strong. RPBE's error is mostly that of NH₃ and two alkanes, which it binds too weakly or not at all. In rev-vdW-DF2, 7 differences between them of over 0.2 eV (0.61 on average) were 25% off, and 100% had the right sign. So rev-vdW-DF2 missed our pass mark (0.2 eV and 25%, with differences under 50% off and 85% right in sign). Trends between faces are barely tested. No measured case had a halogen, a precursor or a large ligand, or was on Mo or a compound.", "A random 75 early fragments were searched again, about three times as hard and from another seed. In rev-vdW-DF2 that found a state over 0.1 eV lower (3% of a mean formation energy) in 6 of them, by at most 0.8 eV. The larger ones among them had had about 50 to 65 starts on PET-MAD, where later ones have 112."], "first_starts_that_became_something_else_on_PET-MAD": {"CO* + H*": 1}, "formation_energy_eV": {"reaction": "CH4(g) + H2O(g) → HCO* + 2.5 H2(g)", "rev-vdW-DF2": 0.0, "r²SCAN+rVV10": -0.03, "optB88-vdW": 0.0, "RPBE": 0.75, "range": "0.78 eV, 400% of their mean size (0.03 eV without RPBE)", "signs": "too near zero to tell"}, "in_rev-vdW-DF2": {"bonded": "C to 3 W; O to 2 W", "bonds_to_the_slab_Å": {"C1–W(s)": [2.13, 2.34, 2.39], "O3–W(s)": [2.05, 2.16]}, "own_bonds_Å": {"C1–H2": 1.1, "C1–O3": 1.47}, "bader_charge_e": -1.27, "bader_charges_e": {"C1": -0.32, "H2": 0.07, "O3": -1.02}, "work_function_eV": {"clean": 5.02, "with_it": 4.93}, "d_band_centre_of_the_bonded_atoms_when_clean_eV": 0.0, "largest_move_of_a_slab_atom_Å": 0.12, "wavenumbers_cm-1": "196 305 353 441 518 673 766 1155 2967", "poses_and_their_eV_above_it_on_the_structures_mesh": [["C to 3 W; O to 2 W", 0.0], ["C to 2 W; O to 2 W", 0.47]], "structure_Å": "C1 0.00 0.00 1.51; H2 0.39 -0.27 2.50; O3 -1.47 0.08 1.59; W(s) -1.39 -1.31 0.08; W(s) 1.32 -1.25 0.04; W(s) 0.54 1.43 0.03; W(s) -2.31 1.35 0.07"}, "run_times": ["a search for a fragment's poses with the learned potential PET-MAD (67 atoms): 93 s on 16 vCPUs (AMD EPYC).", "relaxations with a learned potential, and not DFT (67 atoms): 9 s on one shared H100.", "rev-vdW-DF2 relaxation of a slab, 4 runs (64 to 67 atoms): 78 to 321 s each on 16 vCPUs (AMD EPYC, Intel Xeon).", "rev-vdW-DF2 single point on a slab, with a search for lower electronic states, 3 runs (64 to 67 atoms): 35 to 455 s each on 16 vCPUs (AMD EPYC, Intel Xeon).", "r²SCAN+rVV10 single point on a slab, with a search for lower electronic states, 2 runs (64 to 67 atoms): 148 to 196 s each on 16 vCPUs (AMD EPYC, Intel Xeon).", "optB88-vdW single point on a slab, with a search for lower electronic states, 2 runs (64 to 67 atoms): 49 to 75 s each on 16 vCPUs (AMD EPYC).", "RPBE single point on a slab, with a search for lower electronic states, 2 runs (64 to 67 atoms): 36 to 48 s each on 16 vCPUs (AMD EPYC).", "rev-vdW-DF2 force constants of an adsorbate by finite differences in the DFT code (67 atoms): 1,761 s on 16 vCPUs (Intel Xeon)."]}